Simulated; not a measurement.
{"formula": "Sr3AlO4F", "space_group": "I4/mcm", "property": "Seebeck coefficient against doping and temperature", "of": {"carriers": "electrons"}, "method": {"name": "Boltzmann equation at a constant relaxation time, on HSE06's bands with spin–orbit coupling, as our own script fitted them to its levels and r²SCAN's", "program": "The DFT code and BoltzTraP2 26.3.1"}, "notes": ["BoltzTraP2 interpolated the bands from 108 k-points that symmetry leaves distinct, and misses further points near the edges by about 1 meV.", "Each mass is that of one parabolic band with as many electrons and the same conductivity or Seebeck coefficient.", "The values without an axis are for grains of all orientations side by side.", "While one sign of carrier conducts, the coefficient depends on how the relaxation time changes with energy, and not on its length. The second set of values has scattering in proportion to the density of states, which in doped crystals missed measurements by more, nearly always falling short, and sometimes had the wrong sign.", "The highest power factor is sought among the dopings of 10¹⁷ to 10²¹ per cm³ that give the coefficient the carriers' own sign, and leave the Fermi level within 0.5 eV of the gap.", "Doping only moves the Fermi level in the static crystal's bands, which is crude at 10²¹ per cm³. Phonon drag and polarons are left out, and whether the crystal can be so doped or so heated isn't calculated.", "The remaining notes are on the crystal's structure and ground state.", "The gap in r²SCAN is typically 20 to 30% too narrow, by our tests."], "caution": "Some of these results are doubtful; see the notes after them.", "values": {"net_doping_per_cm3": [1e+18, 1e+19, 1e+20, 1e+21], "seebeck_coefficient_microvolt_per_K": {"300 K": [-376, -188, -56, null], "600 K": [-466, -272, -105, null], "900 K": [-520, -324, -145, null]}, "seebeck_coefficient_with_scattering_by_density_of_states_microvolt_per_K": {"300 K": [-326, -146, -34, null], "600 K": [-416, -224, -69, null], "900 K": [-468, -272, -99, null]}, "seebeck_coefficient_by_axis_microvolt_per_K": {"a": {"300 K": [-376, -188, -56, null], "600 K": [-466, -272, -106, null], "900 K": [-520, -324, -145, null]}, "c": {"300 K": [-376, -188, -56, null], "600 K": [-466, -271, -104, null], "900 K": [-520, -324, -145, null]}}, "conductivity_over_relaxation_time_1e18_per_ohm_m_s": {"300 K": [0.069, 0.68, 6.4, null], "600 K": [0.066, 0.66, 6.2, null], "900 K": [0.064, 0.63, 6.0, null]}, "conductivity_over_relaxation_time_by_axis_1e18_per_ohm_m_s": {"a": {"300 K": [0.069, 0.68, 6.4, null], "600 K": [0.067, 0.66, 6.3, null], "900 K": [0.064, 0.63, 6.0, null]}, "c": {"300 K": [0.069, 0.68, 6.3, null], "600 K": [0.066, 0.66, 6.2, null], "900 K": [0.063, 0.63, 5.9, null]}}, "fermi_level_above_the_conduction_band_bottom_eV": {"300 K": [-0.05, 0.02, 0.19, null], "600 K": [-0.15, -0.02, 0.17, null], "900 K": [-0.28, -0.09, 0.15, null]}, "conductivity_mass_in_electron_masses": {"300 K": [0.41, 0.41, 0.44, null], "600 K": [0.42, 0.43, 0.45, null], "900 K": [0.44, 0.45, 0.47, null]}, "seebeck_mass_in_electron_masses": {"300 K": [0.4, 0.4, 0.41, null], "600 K": [0.4, 0.41, 0.41, null], "900 K": [0.41, 0.41, 0.42, null]}, "highest_power_factor_over_relaxation_time_1e10_W_per_m_K2_s": {"300 K": 2.6, "600 K": 7.2, "900 K": 13}, "doping_at_that_power_factor_per_cm3": {"300 K": 2e+19, "600 K": 6e+19, "900 K": 1e+20}, "seebeck_coefficient_at_that_power_factor_microvolt_per_K": {"300 K": -129, "600 K": -136, "900 K": -138}, "gap_of_these_bands_eV": 5.92}, "structure": {"cell": {"a": 6.754, "c": 11.158}, "sites": [["Sr", "4a", 0, 0, 0.25], ["Sr", "8h", 0.1677, 0.6677, 0], ["Al", "4b", 0, 0.5, 0.25], ["O", "16l", 0.1426, 0.6426, 0.3517], ["F", "4c", 0, 0, 0]], "relaxed_in": "r²SCAN", "starting_structure": "a calculated one from the Materials Project"}, "ground_state": {"method": "r²SCAN", "program": "dft", "energy_above_hull_meV_per_atom": 0, "magnetic_order": "none"}, "notes_on_the_results": {"notes": ["The bands are r²SCAN's, corrected by a fit to HSE06's own levels at 35 k-points. Near the edges the fit misses a point that is left out of it by about 2 meV, on average.", "The bands have a gap of 5.92 eV, against a gap of 5.06 eV in r²SCAN with spin–orbit coupling.", "Within 0.3 eV of their bottom, the conduction bands have minima at Γ (one valley).", "A null Seebeck coefficient at one doping is where the Fermi level would lie over 0.5 eV beyond the gap, which wasn't calculated."], "on_the_method": {"known_error": "In our only tests with gaps over 1 eV in r²SCAN, on three oxides and TiCoSb, whose gaps reach 2.2 eV, it fell short of all 14 measured coefficients, typically by a third."}}, "run_times": {"this_property": ["r²SCAN+SOC single point with band energies, 5 runs (18 atoms, 32 k-points): from 9 s (bands at 4 k-points) to 38 s (bands at 106 k-points) on 16 vCPUs (AMD EPYC), summing to 87 s.", "Gaussian-process model of a hybrid's correction to the bands, 3 runs: 1 s each on 4 vCPUs (Intel Xeon), summing to 3 s.", "HSE06+SOC single point with band energies, 2 runs (18 atoms, 16 k-points, light settings): 2.2 min (bands at 12 k-points) and 3.1 min (bands at 18 k-points) on 16 vCPUs (AMD EPYC).", "BoltzTraP2, band interpolation and Boltzmann transport (18 atoms, 12 bands, 108 irreducible k-points): 6 s on 4 vCPUs (Intel Xeon).", "BoltzTraP2, band interpolation and search for valleys (18 atoms, 12 bands, 108 irreducible k-points): 2 s on 4 vCPUs (Intel Xeon).", "Together these used 1.8 vCPU-hours."]}}